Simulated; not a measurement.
{"formula": "PbCoBr4", "space_group": "Cmcm", "property": "refractive index and optical absorption", "method": {"name": "r²SCAN+U+rVV10 by independent particles, moved to HSE06's gap, without excitons, local fields, phonons or spin–orbit coupling", "program": "dft", "known_error": "We have no test on magnets, and in our tests on 54 other crystals with direct gaps over 1.2 eV, it missed the refractive index measured below the gap by 3% on average."}, "notes": ["In a magnet one shift for all transitions is crude, and those within an ion's own shell, which colour many such crystals, are missing. If p, d or f levels of Pb form a band edge, spin–orbit coupling mixes them, which can brighten a weak or forbidden transition, though not one that parity forbids.", "Spin–orbit coupling, which is left out, narrows the band gap by an estimated 0.18 eV, and may move the onsets by as much.", "The onsets share the error of HSE06's gap. In our tests on 44 magnetic insulators of 3d metals, HSE06 missed the measured gap, mostly an edge of absorption, by 0.7 eV on average, and was usually too wide.", "The remaining notes are on the crystal's structure and ground state.", "In our tests on five chlorides and bromides, the gap in r²SCAN with a U was up to 1.5 eV too narrow.", "With spin–orbit coupling a gap in r²SCAN+U+rVV10 is usually too narrow, so it needn't be nearer the real one than the gap without.", "r²SCAN+U+rVV10 can choose the wrong magnetic order, or give one to a crystal that really has none."], "caution": "Some of these results are doubtful; see the notes after them.", "structure": {"cell": {"a": 7.91, "b": 10.467, "c": 9.4}, "sites": [["Pb", "4a", 0, 0, 0], ["Co", "4c", 0, 0.3811, 0.25], ["Br", "8f", 0, 0.2849, 0.0189], ["Br", "8g", 0.2531, 0.5167, 0.25]], "relaxed_in": "r²SCAN+U+rVV10 (U = 2.3 eV on Co)", "starting_structure": "a calculated one from the Alexandria database"}, "values": {"refractive_index_at_long_wavelengths": 2.04, "electronic_permittivity": 4.16, "refractive_index_at_589_nm": 2.12, "refractive_index_at_589_nm_by_polarisation": {"along a": 2.07, "along b": 2.14, "along c": 2.17}, "birefringence_at_long_wavelengths": 0.091, "birefringence_at_589_nm": 0.104, "abbe_number": 16, "onset_of_direct_absorption_at_1_per_μm_eV": 3.47, "onset_above_band_gap_eV": 0.16, "onset_of_direct_absorption_at_10_per_μm_eV": 3.68, "direct_absorption_at_589_nm_per_μm": 0, "efficiency_of_an_ideal_solar_cell_0.5_μm_thick_by_direct_absorption_percent": 1.4}, "ground_state": {"method": "r²SCAN+U+rVV10", "program": "dft", "energy_above_hull_meV_per_atom": 80, "magnetic_order": "antiferromagnetic"}, "notes_on_the_results": {"notes": ["Every transition is moved up by 0.78 eV, which makes the least direct gap 3.38 eV, as in HSE06. The band gap in HSE06 is 3.31 eV, and without phonons nothing is absorbed between the two.", "The transition across r²SCAN+U+rVV10's least direct gap is weak: its Kane energy 2|p|²/m is 0.02 eV, as a mean over polarisations (0.02 along a, 0.05 along b and 0.00 along c). The first transition at that point whose mean Kane energy is 1 eV or more lies 1.84 eV higher.", "The polarisations' onsets lie close together: their spread, from where one reaches 1 per μm to where all do, is 0.04 eV.", "Up to 10 eV, the mean ε₂, smoothed by 0.1 eV, has peaks of 1.6 at 3.9 eV and 8.0 at 6.0 eV.", "The order of its spins splits polarisations that the given structure makes alike, so the spread of the onsets is unsure, and the birefringence may owe something to that order."]}, "run_times": {"this_property": ["HSE06 single point with band energies (24 atoms, 18 k-points, bands at 9 k-points, spin-polarised): 2.0 min on 32 vCPUs (Intel Xeon).", "r²SCAN+U+rVV10 single point with independent-particle optics (24 atoms, 64 k-points, 272 bands, k·p interpolation between the k-points, spin-polarised): 2.5 min on 16 vCPUs (AMD EPYC).", "r²SCAN+U+rVV10 single point with independent-particle optics (24 atoms, 64 k-points, 1 k-point for the optics, 75 empty bands, spin-polarised): 54 s on 16 vCPUs (AMD EPYC).", "Together these used 2.0 vCPU-hours."]}}